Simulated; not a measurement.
{"formula": "Mg2Au8Zn", "space_group": "Immm", "property": "Bader charges", "method": {"name": "r²SCAN, with Bader's analysis of the density", "program": "our DFT code", "known_error": "In our tests on over 100 crystals, our DFT code's and VASP's mean charges of an element differed by 0.01 e in the median, and by about 0.3 e at most, in perchlorates, where our DFT code's match a calculation with all the electrons."}, "notes": ["Sites are numbered by element in the order of the structure's list, and are given only where an element's atoms differ by 0.05 e or more.", "A Bader charge is not an oxidation state: in a salt it's usually smaller, and in an alloy it also counts how the atoms share the space.", "Our own script averages the atoms' charges, and gives any maximum of the density on a bond between two like atoms of a non-metal or metalloid to those atoms.", "Electrons between the atoms, as in an electride, count as an atom's unless the density has a maximum there.", "The values leave out spin–orbit coupling."], "structure": {"cell": {"a": 4.55, "b": 6.298, "c": 13.462}, "sites": [["Mg", "4i", 0, 0, 0.1916], ["Au", "4g", 0, 0.2329, 0], ["Au", "4j", 0.5, 0, 0.3217], ["Au", "8l", 0, 0.2764, 0.3634], ["Zn", "2c", 0.5, 0.5, 0]], "relaxed_in": "r²SCAN", "starting_structure": "a calculated one from the Alexandria database"}, "values": {"mean_charges_e": {"Mg": 1.65, "Au": -0.5, "Zn": 0.66}, "charges_of_unlike_sites_e": {"Au1": -0.38, "Au2": -0.43, "Au3": -0.59}, "mean_basin_volumes_Å3": {"Mg": 5.5, "Au": 21.4, "Zn": 10.9}}, "ground_state": {"method": "r²SCAN", "program": "our DFT code", "energy_above_hull_meV_per_atom": 31, "magnetic_order": "none"}, "run_times": {"this_property": ["Our DFT code, r²SCAN single point with Bader charges (11 atoms, 480 k-points): 34 s on 4 vCPUs (AMD EPYC)."]}}